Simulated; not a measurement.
{"fragment": "Mo(NH3)(CO)3", "formula": "MoC3H3NO3", "face": "β-Mo₂N(001)", "about": "Part of a network of reactions for the thermal atomic layer deposition of Mo2N on itself. The slab was cut from the crystal at rev-vdW-DF2's lattice (a = 4.244, c = 7.987 Å), and is 10.3 Å thick, with its lowest 67% of atoms held and Mo and N outermost. In rev-vdW-DF2 it had the lowest surface energy of 12 endings with the film's own formula, of 8 low-index faces that aren't polar, each in its smallest cell. In rev-vdW-DF2's tests of this slab with Cl, CO and an adatom, a finer k-mesh than the energies' moved an energy of adsorption by up to 0.03 eV (1.3%), a wider cell (where the site was the same) by 0.01 eV (0.4%), and more held layers by 0.01 eV (0.6%), where the percentages are of those energies' mean size. In rev-vdW-DF2 3.5% of the bulk crystal's phonon modes are imaginary, down to 125i cm⁻¹, so it may distort, though this slab didn't. By that functional's static energies this ending would take up more N wherever the film is stable, so a lone fragment here binds to a face that would probably be partly covered. Vibrations are taken on a rigid slab, so by the reduced mass the stretch of a bond to one of its N, other than H's, can be a quarter or more too low. The film is taken to be this form of the crystal, though it may grow in another, or be amorphous.", "method": "Plane-wave PAW DFT. rev-vdW-DF2 made the structures and vibrations, from starts that learned potentials proposed, and r²SCAN+rVV10, optB88-vdW and RPBE are single points on those structures. optB88-vdW is close kin to rev-vdW-DF2, so their agreement shows little, and RPBE has no dispersion, so it binds large fragments too weakly. A star marks what is adsorbed. Each fragment is alone in its cell on a clean face, where a film that grows is crowded and rough. Energies are electronic, with no zero-point energy unless they say so. The slab is Mo72N36, with its lowest 72 atoms held, in a cell of 1.08 nm² by 27.5 Å, with a dipole correction. Its k-mesh is 2×2 shifted for structures and 3×3 shifted for energies, which are extrapolated from a Gaussian smearing of 0.2 eV. Each energy had a search for lower electronic states. rev-vdW-DF2's also tested for a magnet, and the other methods have spin only where it found one. Free molecules and solids were relaxed in rev-vdW-DF2 too, in cells and meshes of their own, and each method has one cutoff for them and the slab. Atoms count as bonded within 1.22 times the sum of their covalent radii plus 0.1 Å, and hollows of different stacking aren't told apart. Wavenumbers are with the slab held still, so by the reduced mass the stretch of a bond to one of its atoms is too low, by up to about half where that atom is much the lighter.", "search": "The learned potential PET-MAD relaxed 112 starts, which were made by docking it at random sites. It then tried 96 changes to the lowest. Another learned potential relaxed 144 more starts. DFT relaxed 5 of the proposed structures.", "known_errors": ["Against 9 binding energies of H, O and small molecules on Ru, Rh and Ir, derived from measurements, the mean absolute error was 0.33 eV (29% of the mean size) in rev-vdW-DF2, 0.49 (43%) in r²SCAN+rVV10, 0.33 (29%) in optB88-vdW and 0.29 (25%) in RPBE. In rev-vdW-DF2, all of them were too strong. RPBE's error is mostly that of NH₃ and two alkanes, which it binds too weakly or not at all. In rev-vdW-DF2, 7 differences between them of over 0.2 eV (0.61 on average) were 25% off, and 100% had the right sign. So rev-vdW-DF2 missed our pass mark (0.2 eV and 25%, with differences under 50% off and 85% right in sign). Trends between faces are barely tested. No measured case had a halogen, a precursor or a large ligand, or was on Mo or a compound.", "In all 26 whole reactions that were checked against tabulated enthalpies (of metal halides, carbonyls and RuO₄), all four methods put the way from the gaseous precursor to the film too far uphill, by a mean 1.6 to 1.9 eV a molecule (47% to 57% of the mean size). Their spread doesn't show this error, and how it's shared among the steps is unknown.", "A random 75 early fragments were searched again, about three times as hard and from another seed. In rev-vdW-DF2 that found a state over 0.1 eV lower (3% of a mean formation energy) in 6 of them, by at most 0.8 eV. The larger ones among them had had about 50 to 65 starts on PET-MAD, where later ones have 112."], "first_starts_that_became_something_else_on_PET-MAD": {"Mo(CO)3* + NH3*": 1}, "formation_energy_eV": {"reaction": "Mo(solid) + 3 CH4(g) + 3 H2O(g) + NH3(g) → Mo(NH3)(CO)3* + 9 H2(g)", "rev-vdW-DF2": 2.42, "r²SCAN+rVV10": 2.83, "optB88-vdW": 2.17, "RPBE": 4.87, "range": "2.70 eV, 88% of their mean size (0.66 eV without RPBE)", "signs": "agree"}, "in_rev-vdW-DF2": {"bonded": "Mo to 4 Mo and 1 N; C to 2 Mo (×2); O to 2 Mo (×2); C to 1 Mo", "bonds_to_the_slab_Å": {"Mo1–N(s)": [2.2], "Mo1–Mo(s)": [2.75, 2.95, 2.97, 3.2], "C2–Mo(s)": [2.09, 2.2], "O3–Mo(s)": [2.26, 2.33], "C4–Mo(s)": [2.1, 2.21], "O5–Mo(s)": [2.26, 2.34], "C6–Mo(s)": [2.0]}, "own_bonds_Å": {"Mo1–C2": 2.13, "C2–O3": 1.36, "Mo1–C4": 2.13, "C4–O5": 1.36, "Mo1–C6": 2.12, "Mo1–O7": 2.15, "C6–O7": 1.26, "Mo1–N8": 2.23}, "bader_charge_e": -2.03, "bader_charges_e": {"Mo1": 1.38, "C2": -0.21, "O3": -1.1, "C4": -0.21, "O5": -1.1, "C6": 0.19, "O7": -1.12, "N8": -1.04}, "work_function_eV": {"clean": 4.15, "with_it": 3.36}, "d_band_centre_of_the_bonded_atoms_when_clean_eV": -0.3, "largest_move_of_a_slab_atom_Å": 0.41, "wavenumbers_cm-1": "61 81 102 109 120 135 195 228 242 291 300 303 362 378 402 405 413 431 435 512 516 585 619 628 1022 1027 1187 1432 1598 1608 3333 3431 3446", "poses_and_their_eV_above_it_on_the_structures_mesh": [["Mo to 4 Mo and 1 N; C to 2 Mo (×2); O to 2 Mo (×2); C to 1 Mo", 0.0], ["Mo to 4 Mo and 1 N; C to 2 Mo (×2); O to 2 Mo; O to 1 Mo; C to 1 Mo", 0.08], ["Mo to 3 Mo and 1 N; C to 2 Mo (×2); O to 2 Mo (×2)", 0.45], ["Mo to 3 Mo and 1 N; C to 1 Mo (×2); O to 1 Mo; C to 2 Mo; O to 2 Mo", 0.48]], "structure_Å": "Mo1 0.00 0.00 1.76; C2 -1.99 0.31 1.06; O3 -3.32 0.28 1.37; C4 0.31 -1.99 1.06; O5 0.30 -3.31 1.37; C6 1.51 1.49 1.84; O7 1.25 1.20 3.04; N8 -0.81 -0.83 3.66; H9 -0.41 -0.40 4.49; H10 -0.62 -1.84 3.69; H11 -1.83 -0.70 3.69; Mo(s) 1.69 -1.23 -0.32; Mo(s) -1.26 1.69 -0.33; N(s) 0.27 0.28 -0.41; Mo(s) 1.84 1.84 -0.10; Mo(s) -1.30 -1.30 -0.28; Mo(s) -4.17 -1.12 -0.28; Mo(s) -4.12 1.66 -0.23; Mo(s) -1.15 -4.16 -0.26; Mo(s) 1.69 -4.10 -0.23"}, "run_times": ["a search for a fragment's poses with the learned potential PET-MAD (119 atoms): 2,212 s on 16 vCPUs (AMD EPYC).", "relaxations with a learned potential, and not DFT (119 atoms): 31 s on one shared H100.", "rev-vdW-DF2 relaxation of a slab, 6 runs (108 to 119 atoms): 56 to 581 s each on 16 vCPUs (AMD EPYC, Intel Xeon).", "rev-vdW-DF2 single point on a slab, with a search for lower electronic states, 4 runs (108 to 119 atoms): 31 to 1,487 s each on 16 vCPUs (AMD EPYC, Intel Xeon).", "r²SCAN+rVV10 single point on a slab, with a search for lower electronic states, 2 runs (108 to 119 atoms): 227 to 351 s each on 16 vCPUs (AMD EPYC, Intel Xeon).", "optB88-vdW single point on a slab, with a search for lower electronic states, 2 runs (108 to 119 atoms): 95 to 227 s each on 16 vCPUs (Intel Xeon).", "RPBE single point on a slab, with a search for lower electronic states, 2 runs (108 to 119 atoms): 105 to 122 s each on 16 vCPUs (AMD EPYC, Intel Xeon).", "rev-vdW-DF2 force constants of an adsorbate by finite differences in the DFT code, 2 runs (119 atoms): 1,017 to 1,446 s each on 16 vCPUs (Intel Xeon)."]}